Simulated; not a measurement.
{"formula": "RbH2PO4", "space_group": "I-42d", "property": "the elastic constants, and the bulk, shear and Young's moduli", "method": {"name": "small strains, starting from the crystal as relaxed in r²SCAN+D4", "program": "our DFT code", "run_in": "r²SCAN+D4", "as_run": ["Our DFT code strained the relaxed crystal, in r²SCAN+D4."], "in_general": "The cell is strained slightly along each independent direction, its atoms are relaxed, and the elastic constants are read from the stresses, in the ground state's own method and magnetic order. The moduli are Hill's means for a dense polycrystal at 0 K. They say how a perfect crystal gives at first, and nothing of when it yields or breaks. Our DFT code, VASP or ABINIT gives the forces and stresses, and our own scripts fit the constants to them. Outside our DFT code they also relax the atoms, and they correct VASP's stress for its cutoff.", "caveats": ["In the real crystal, the H of each of the shortest hydrogen bonds lies in one of two places at random. Here it lies midway between them."]}, "notes": ["Our DFT code strained the relaxed crystal, in r²SCAN+D4."], "caution": "Some of these results are doubtful; see the notes after them.", "values": {"bulk_modulus_in_GPa": null, "shear_modulus_in_GPa": null, "Young's_modulus_in_GPa": null}, "structure": {"cell": {"a": 7.527, "c": 7.229}, "sites": [["Rb", "4a", 0, 0, 0], ["H", "8d", 0.3621, 0.25, 0.125], ["P", "4b", 0, 0, 0.5], ["O", "16e", 0.0909, 0.642, 0.8715]], "relaxed_in": "r²SCAN+D4", "starting_structure": "a calculated one from the Materials Project"}, "notes_on_the_results": {"notes": ["Stiffness: a strain of about 1% moves atoms by up to 0.24 Å, and that cell ends about 9 meV per atom below the relaxed crystal. So the crystal is unstable, or only a small barrier keeps it from a lower structure, and there are no reliable elastic constants. Atoms of the site H move furthest, one of them roughly along b, under the strain ε₃ = +1%, ε₆ = −1.5% (x along a and y in the plane of a and b).", "A linear fit to the stresses all the same gives, in GPa, C₁₁ = 83.8, C₁₂ = −8.6, C₁₃ = 17.8, C₃₃ = 60.9, C₄₄ = 10.1, C₆₆ = 6.2 (atoms relaxed under strains of about 1%, x along a and y in the plane of a and b). Hill's mean of those gives a bulk modulus of 31.4 GPa and a shear modulus of 15.2 GPa. These numbers may be far off, and don't count as results.", "That fit includes the lower structure's stress, so its numbers aren't this crystal's."]}, "run_times": {"this_calculation": ["Our DFT code, r²SCAN+D4 relaxation in a fixed cell for the elastic constants, 5 runs (16 atoms, 5×5×5 k-mesh): from 8 s (1 step) to 2.3 min (23 steps) on 16 vCPUs, summing to 6.0 min."]}}